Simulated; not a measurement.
{"formula": "C5H5AgN2O2", "space_group": "P2_1/c", "property": "band gap under pressure", "method": {"name": "r²SCAN+rVV10, from cells of slightly less and more volume with the shape and atoms relaxed, at 0 K", "program": "dft", "known_error": "In our tests of r²SCAN on nine mostly stiff crystals without moments, the gap's dE/d ln V was on average 1.0 eV from the measured one and its dE/dP 7 meV per GPa, though a soft crystal's error per GPa can be many times that."}, "notes": ["Its molecules, chains or layers are only weakly bound to one another, so the modulus, and any slope per GPa, is rough.", "The remaining notes are on the crystal's structure and ground state.", "r²SCAN+rVV10 puts Cu's and Ag's filled d levels too high, so such a compound's gap is typically 0.6 to 1.1 eV too narrow, and can close."], "caution": "Some of these results are doubtful; see the notes after them.", "values": {"gap_slope_with_pressure_meV_per_GPa": 40.2, "gap_slope_with_log_volume_eV": -0.89, "least_direct_gap_slope_with_log_volume_eV": -0.83, "hydrostatic_bulk_modulus_GPa": 22.2}, "structure": {"cell": {"a": 8.818, "b": 12.943, "c": 5.13, "beta": 105.57}, "sites": [["Ag", "4e", 0.2286, 0.1875, 0.312], ["C", "4e", 0.0097, 0.1281, 0.8155], ["C", "4e", 0.1296, 0.5947, 0.9143], ["C", "4e", 0.339, 0.5707, 0.6673], ["C", "4e", 0.4048, 0.6582, 0.0484], ["C", "4e", 0.4948, 0.5969, 0.7277], ["O", "4e", 0.012, 0.6601, 0.4652], ["O", "4e", 0.1415, 0.1193, 0.7667], ["N", "4e", 0.2839, 0.6105, 0.8722], ["N", "4e", 0.4654, 0.1515, 0.5337], ["H", "4e", 0.1158, 0.5124, 0.9535], ["H", "4e", 0.1237, 0.6366, 0.0959], ["H", "4e", 0.2631, 0.5279, 0.503], ["H", "4e", 0.394, 0.694, 0.232], ["H", "4e", 0.4194, 0.0831, 0.8834]], "relaxed_in": "r²SCAN+rVV10", "starting_structure": "a measured one from the Crystallography Open Database"}, "ground_state": {"method": "r²SCAN+rVV10", "program": "dft", "energy_above_hull_meV_per_atom": 234, "band_gap_eV": 3.82, "magnetic_order": "none"}, "notes_on_the_results": {"notes": ["With 2% less and more volume (steps of 0.02 in ln V), and the shape and atoms relaxed, the pressure changes by +0.48 and −0.41 GPa, which is a bulk modulus of 22.2 GPa. Each 1% of volume changes a by 0.07%, b by 0.89% and c by 0.15%, and the angles too.", "The r²SCAN+rVV10 gap changes by +18 meV when squeezed and by −17 meV when stretched, so dE/d ln V is −0.89 eV and dE/dP is 40.2 meV per GPa.", "The least direct gap changes by +18 meV when squeezed and by −16 meV when stretched, so its dE/d ln V is −0.83 eV and its dE/dP is 37.5 meV per GPa.", "A slope of under 1 eV in the volume is within the method's error, so even its sign is unsure.", "The remaining notes are on the crystal's structure and ground state.", "Its volume ends 6% smaller than in the measured structure from which it began. The calculation leaves out thermal and zero-point expansion."]}, "run_times": {"this_property": ["r²SCAN+rVV10 relaxation in a fixed cell, 9 runs (60 atoms, 80 k-points): from 25 s (1 step) to 3.8 min (9 steps) on 16 vCPUs, summing to 13 min.", "r²SCAN+rVV10 single point with band energies, 3 runs (60 atoms, bands at 31 k-points): from 16 s (20 k-points) to 17 s (16 k-points) on 16 vCPUs (AMD EPYC), summing to 49 s.", "Together these used 3.6 vCPU-hours."]}}